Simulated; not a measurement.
{"formula": "Mg5Pd2ZnIn2", "space_group": "P4/mbm", "property": "orbital make-up of the electronic states", "method": {"name": "r²SCAN, with Löwdin's projections of the states", "program": "our DFT code", "known_error": "In our tests on 61 crystals, our DFT code and VASP agreed within 0.05 eV on a centre and 1 point on a share nine times in ten, but another choice of orbitals often changes a share by 10 to 60% of itself, and typically moves a centre by 0.1 eV, or by 0.3 for an early metal's d and 0.7 for a metal's p."}, "notes": ["Our DFT code projects the states on free atoms' orbitals, made orthogonal by Löwdin's method, and our own script averages over energy, so counts and shares are approximate.", "A shell's centre is the mean energy of the middle 80% of its filled states, over all its element's atoms, and its marks are the means around their 10% and 90% points. Its count includes its share of the bonds, so a formally empty shell has one too.", "In our tests against measurement (in arXiv:1505.05245 and arXiv:2007.11150), r²SCAN put the d states of Zn and Cd 1.6 to 3.2 eV too high.", "Energies are from the Fermi level, and states are counted down to −12 eV, or −17 for Zn 3d, In 5s and In 5p. A shell may have gaps between its marks, so its centre is a mean and needn't be a level. Weight in a distant band can pull a mark far out, and the centre too.", "Densities of states are of both spins, and are converged to about 5%, except beside narrow peaks and in dips. Those at the Fermi level are averaged over about 0.1 eV, so beside a steep edge they take in its tail.", "These states are calculated without spin–orbit coupling, which would split In 5p."], "caution": "Some of these results are doubtful; see the notes after them.", "structure": {"cell": {"a": 9.739, "c": 4.119}, "sites": [["Mg", "2c", 0, 0.5, 0.5], ["Mg", "8j", 0.0774, 0.2031, 0.5], ["Pd", "4g", 0.379, 0.879, 0], ["Zn", "2a", 0, 0, 0], ["In", "4g", 0.173, 0.673, 0]], "relaxed_in": "r²SCAN", "starting_structure": "a calculated one from the Alexandria database"}, "values": {"filled_shells": {"Pd 4d": {"electrons_per_atom": 9.6, "centre_eV": -3.59, "lower_mark_eV": -4.5, "upper_mark_eV": -2.5}, "Zn 3d": {"electrons_per_atom": 10.0, "centre_eV": -7.54, "lower_mark_eV": -7.6, "upper_mark_eV": -7.5}, "In 5s": {"electrons_per_atom": 1.5, "centre_eV": -5.66, "lower_mark_eV": -7.8, "upper_mark_eV": -1.6}, "In 5p": {"electrons_per_atom": 3.0, "centre_eV": -2.71, "lower_mark_eV": -5.7, "upper_mark_eV": -0.5}}, "states_at_the_fermi_level_per_eV_per_atom": 0.3, "mean_states_per_eV_per_atom_in_ranges_from_the_fermi_level": {"−1.5 to 0 eV": 0.34, "−0.3 to 0 eV": 0.31, "0 to 0.3 eV": 0.35, "0 to 1.5 eV": 0.35}, "shares_at_the_fermi_level_percent": {"In 5p": 36, "Pd 4d": 8, "In 5s": 5, "the rest": 51}, "states_at_the_fermi_level_per_eV_per_atom_of_its_element": {"Pd 4d": 0.12, "Zn 3d": 0.004, "In 5s": 0.073, "In 5p": 0.53}}, "ground_state": {"method": "r²SCAN", "program": "our DFT code", "energy_above_hull_meV_per_atom": 105, "magnetic_order": "none"}, "notes_on_the_results": {"notes": ["Within 1.5 eV of the Fermi level the density of states, per eV and atom and averaged over about 0.1 eV, is highest (0.38) at +0.65 eV. Within 1.5 eV of the Fermi level it is lowest (0.30) at the Fermi level.", "The rest of the states lies in shells that aren't named, such as most elements' outer s, or in no orbital, as between the atoms. At the Fermi level it is so large that the named shells are a poor description. Most metals' empty p shells aren't projected on, so their neighbours' counts and shares take in part of that weight."]}, "run_times": {"this_property": ["Our DFT code, r²SCAN single point with density of states (20 atoms, 144 k-points, 784-point k-mesh for the density of states): 26 s on 16 vCPUs (AMD EPYC)."]}}